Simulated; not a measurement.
{"fragment": "SiHI2", "formula": "SiHI2", "covered_by": "CH2CHCH2*, 4 in the cell, or 3.4 a nm²", "face": "CoSi(100)", "about": "Part of a network of reactions for the thermal atomic layer deposition of CoSi on itself. The slab was cut from the crystal at rev-vdW-DF2's lattice (a = 4.419 Å), and is 7.5 Å thick, with its lowest 50% of atoms held and Co and Si outermost. In rev-vdW-DF2 it had the lowest surface energy, by only 1 to 3%, of 29 endings of 6 low-index faces that aren't polar, each in its smallest cell, at chemical potentials midway between those of the film's equilibria with its two neighbouring solids. In rev-vdW-DF2's tests of this slab with Cl, CO and an adatom, a finer k-mesh than the energies' moved an energy of adsorption by up to 0.008 eV (0.5%), a wider cell (where the site was the same) by 0.005 eV (0.3%), and more held layers by 0.01 eV (0.7%), where the percentages are of those energies' mean size. The clean slab has no moment in rev-vdW-DF2, but r²SCAN+rVV10 has a magnetic state that is 20 meV an atom lower, which isn't used.", "method": "Plane-wave PAW DFT in our DFT code. rev-vdW-DF2 made the structures and vibrations, from starts that learned potentials proposed, and r²SCAN+rVV10, optB88-vdW and RPBE are single points on those structures. optB88-vdW is close kin to rev-vdW-DF2, so their agreement shows little. RPBE has no dispersion, so it binds large fragments too weakly, to the slab and to each other. A star marks what is adsorbed. Energies are electronic, with no zero-point energy unless they say so. PET-MAD ran with D3 dispersion. The slab is Co48Si48, with its lowest 48 atoms held, in a cell of 1.17 nm² by 25 Å, with a dipole correction. Its k-mesh is 2×2 shifted for structures and 3×3 for energies, which are extrapolated from a Gaussian smearing of 0.2 eV. Each energy had a search for lower electronic states. rev-vdW-DF2's also tested for a magnet, and the other methods have spin only where it found one. In a bond or a structure the slab's atoms are marked (s) and the layer's (l), and z is from the slab's highest atom under the layer alone. Atoms count as bonded within 1.22 times the sum of their covalent radii plus 0.1 Å, and hollows of different stacking aren't told apart. Wavenumbers are with the slab held still, so by the reduced mass the stretch of a bond to one of its atoms is too low, by up to about half where that atom is much the lighter. The layer is held still too, so the stretch of a heavy atom's bond to one of its light atoms can be several times too low. The layer's copies are spectators, and whatever the equation names is added to them. Every structure has that same count, which stay whole on the slab but are arranged anew, and its energy is taken against the layer alone, as its own search arranged it, which needn't be the lowest way. What is added can squeeze the spectators into the rest of a small cell, which can cost more than on a wide face at this coverage. Only a metal atom that is added, bare or in a complex, may bond to spectators, and not if one of its ligands is their like. Any other bond to one counts as another species, and so as another step. Whether such a layer would form, or last at a process's temperature, isn't tested here.", "the_layer_alone_in_rev-vdW-DF2": {"copies_by_their_bonds": {"C to 1 Co (×2); C to 1 Si": 4}}, "known_errors": ["Against 9 binding energies of H, O and small molecules on Ru, Rh and Ir, derived from measurements, the mean absolute error was 0.33 eV (29% of the mean size) in rev-vdW-DF2, 0.49 (43%) in r²SCAN+rVV10, 0.33 (29%) in optB88-vdW and 0.29 (25%) in RPBE. In rev-vdW-DF2, all of them were too strong. RPBE's error is mostly that of NH₃ and two alkanes, which it binds too weakly or not at all. In rev-vdW-DF2, 7 differences between them of over 0.2 eV (0.61 on average) were 25% off, and 100% had the right sign. So rev-vdW-DF2 missed our pass mark (0.2 eV and 25%, with differences under 50% off and 85% right in sign). Trends between faces are barely tested. No measured case had a halogen, a precursor or a large ligand, or was on Mo or a compound.", "That check is of clean faces. Among spectators only two values were checked, water's binding among O on Ru and CO's barrier to burning among O on Rh (with 0.44 of a layer, against the measured 0.5), and the mean absolute error was 0.18 eV (20% of the mean size) in rev-vdW-DF2, 0.33 (37%) in r²SCAN+rVV10, 0.18 (21%) in optB88-vdW and 0.27 (30%) in RPBE. These are too few for a pass.", "A lower arrangement may exist. A fragment that is no step's reactant has seldom had such a start.", "Of 161 random states and tops on covered faces, a search twice as long from another seed found one lower by over 0.1 eV for 29 (18%), by 1.12 eV at most, and only a higher one for 25. It found one for 1 of the 2 that had none.", "In 14 random cases with no spin in the narrower cells, VASP's r²SCAN+rVV10 gave the saddles' heights over their two ends within 0.008 eV of this program's on average (1.0% of their mean size), and 0.04 eV at worst."], "search": "The learned potential PET-MAD relaxed 68 starts, and then 32 changes to the lowest. Some were set aside, as it broke up (12 starts); it bonded to a spectator (3 starts); a spectator rose out of contact with the slab (1 start). Another learned potential relaxed the lowest again. DFT relaxed 3 of the proposed structures.", "reaction": "2 HI(g) + SiH4(g) → SiHI2* + 2.5 H2(g)", "its_energy_eV": {"covered": {"rev-vdW-DF2": -2.77, "r²SCAN+rVV10": -2.97, "optB88-vdW": -2.8, "RPBE": -0.85, "range": "2.12 eV, 90% of their mean size (0.20 eV without RPBE)", "signs": "agree"}, "clean": {"rev-vdW-DF2": -3.84, "r²SCAN+rVV10": -4.13, "optB88-vdW": -3.66, "RPBE": -2.48}}, "rise_from_the_clean_face_eV": {"rev-vdW-DF2": 1.08, "r²SCAN+rVV10": 1.16, "optB88-vdW": 0.86, "RPBE": 1.63, "range": "0.77 eV, 65% of their mean size (0.30 eV without RPBE)", "signs": "agree"}, "in_rev-vdW-DF2": {"bonded": "I to 1 Co and 1 Si; Si to 1 Co and 1 Si", "bonded_on_the_clean_face": "I to 1 Co and 1 Si; Si to 2 Co and 3 Si; H to 1 Co; I to 1 Co", "bonds_to_the_slab_Å": {"I1–Co(s)": [2.61], "I1–Si(s)": [3.06], "Si2–Co(s)": [2.2], "Si2–Si(s)": [2.89]}, "own_bonds_Å": {"I1–Si2": 2.77, "Si2–H3": 1.49, "Si2–I4": 2.54}, "bader_charge_e": -0.14, "bader_charges_e": {"I1": -0.3, "Si2": 1.27, "H3": -0.64, "I4": -0.47}, "work_function_eV": {"the_layer_alone": 4.07, "with_it": 4.67}, "wavenumbers_cm-1": "20 51 59 72 94 106 209 236 353 607 713 2140", "to_the_nearest_spectators_Å": ["H3–H(l) 1.78", "I4–H(l) 2.75", "I1–H(l) 2.84"], "structure_Å": "I1 0.00 0.00 2.27; Si2 2.23 -1.58 1.85; H3 3.04 -0.41 2.29; I4 2.07 -2.70 4.13; Si(s) 0.35 -1.55 -0.35; Co(s) -0.53 0.54 -0.23; Co(s) 2.44 -2.41 -0.18; H(l) 4.23 0.91 2.23; H(l) 3.35 -4.58 2.59; H(l) -2.01 2.01 2.33"}, "run_times": ["a search for a fragment's layers with the learned potential PET-MAD (176 atoms): 5,891 s on 16 vCPUs (AMD EPYC).", "anneals by molecular dynamics, and relaxations with a learned potential, and not DFT (128 atoms): 136 s on one shared H100.", "relaxations with a learned potential, and not DFT, 2 runs (128 to 132 atoms): 2 s each on one shared H100.", "rev-vdW-DF2 relaxation of a slab in our DFT code, 8 runs (128 to 132 atoms): 134 to 301 s each on 16 vCPUs (AMD EPYC, Intel Xeon).", "rev-vdW-DF2 single point on a slab in our DFT code, with a search for lower electronic states, 4 runs (128 to 132 atoms): 40 to 891 s each on 16 vCPUs (AMD EPYC, Intel Xeon).", "a search for a fragment's poses with the learned potential PET-MAD (100 atoms): 1,032 s on 16 vCPUs (AMD EPYC).", "a search for a fragment's poses among spectators with the learned potential PET-MAD (132 atoms): 979 s on 16 vCPUs (Intel Xeon).", "r²SCAN+rVV10 single point on a slab in our DFT code, with a search for lower electronic states, 2 runs (128 to 132 atoms): 271 to 472 s each on 16 vCPUs (Intel Xeon).", "optB88-vdW single point on a slab in our DFT code, with a search for lower electronic states, 2 runs (128 to 132 atoms): 55 to 144 s each on 16 vCPUs (AMD EPYC, Intel Xeon).", "RPBE single point on a slab in our DFT code, with a search for lower electronic states, 2 runs (128 to 132 atoms): 55 to 119 s each on 16 vCPUs (AMD EPYC, Intel Xeon).", "rev-vdW-DF2 force constants of an adsorbate by finite differences in our DFT code (132 atoms): 1,415 s on 16 vCPUs (Intel Xeon)."]}